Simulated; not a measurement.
{"formula": "ScZnSn2", "space_group": "P4/mmm", "property": "relaxed structure and formation energy", "method": {"name": "r²SCAN", "program": "dft", "known_error": "On alloys and other crystals with few anions or none in our tests, it missed measured formation enthalpies by 0.05 eV per atom and volumes by 1.5% on average. Its competing phases and elements may have used any of our builds. Put on one zero, their energies agreed within 0.13 meV per atom in nine of ten, but about one magnetic run in fifty ended in another state."}, "notes": ["A learned potential took the relaxation's first steps, and DFT finished it. No distortion of lower symmetry was looked for, except any that an order of spins or orbitals brings, so the crystal may be unstable against one.", "The values with spin–orbit coupling rest on a further run, with no atom moved. All the others leave it out.", "The hull is built from a list of measured and predicted phases of these elements, in the same method. Most of those were relaxed by a learned potential and then loosely by DFT, which in a few left the potential's cell as it was.", "In our tests the cohesive energies of 22 transition metals missed by 0.4 eV per atom on average, and a compound carries its elements' errors in proportion.", "The states at the Fermi level are averaged over about 0.1 eV.", "The formation energy is relative to hcp Sc (ferromagnetic in r²SCAN, unlike the real metal; the moments lower that metal by about 40 meV per Sc atom), hcp Zn and grey Sn.", "r²SCAN puts grey tin, the reference for Sn, about 0.1 eV per atom too far below white tin, the metal (against the real difference in Mehl et al., arXiv:2010.07168). So a metal's formation energy can be about 0.1 eV too high for each Sn atom, as our fit to measured intermetallics also finds, with a wide scatter. That changes its energy above the hull only where elemental Sn is a competing phase."], "values": {"formation_energy_eV_per_atom": -0.287, "energy_above_hull_meV_per_atom": 94, "cohesive_energy_eV_per_atom": 3.29, "band_gap_eV": 0.0, "states_at_fermi_level_per_eV_per_atom": 0.43, "unenhanced_sommerfeld_coefficient_mJ_per_K2_per_mol_of_atoms": 1.02, "density_g_per_cm3": 6.81, "volume_Å3_per_atom": 21.2, "magnetic_order": "none", "formation_energy_with_spin_orbit_eV_per_atom": -0.286, "band_gap_with_spin_orbit_eV": 0.0, "states_at_fermi_level_with_spin_orbit_per_eV_per_atom": 0.44, "dimensions_of_bonding": 3, "is_polar": false, "nearest_neighbours_Å": {"Sc–Sn": 3.07, "Zn–Sn": 3.07}, "neighbours": {"Sc": "8 Sn at 3.07 Å and 4 Zn at 3.19 Å [cuboctahedron]", "Zn": "8 Sn at 3.07 Å and 4 Sc at 3.19 Å [cuboctahedron]", "Sn": "4 Sc at 3.07 Å, 4 Zn at 3.07 Å and 4 Sn at 3.19 Å [cuboctahedron]"}, "lowest_mixture_of_other_formulas": [{"formula": "ScZnSn", "space_group": "P6_3/mmc", "share_of_atoms": 0.75, "formation_energy_eV_per_atom": -0.508, "structure_is_by_analogy": true}, {"formula": "Sn", "share_of_atoms": 0.25}], "energy_above_that_mixture_meV_per_atom": 94}, "structure": {"cell": {"a": 4.51, "c": 4.168}, "sites": [["Sc", "1a", 0, 0, 0], ["Zn", "1c", 0.5, 0.5, 0], ["Sn", "2e", 0, 0.5, 0.5]], "relaxed_in": "r²SCAN", "before_relaxation": {"source": "a calculated one from the Alexandria database", "space_group": "P4/mmm", "cell": {"a": 4.549, "c": 4.184}, "sites": [["Sc", "1a", 0, 0, 0], ["Zn", "1c", 0.5, 0.5, 0], ["Sn", "2e", 0, 0.5, 0.5]]}}, "notes_on_the_results": {"notes": ["Another structure of this formula, one built by analogy in space group P4/nmm, lies 67 meV per atom below the crystal. That structure has a formation energy of −0.354 eV per atom and 21.2 Å³ per atom, and is listed with 8 atoms in its primitive cell. On its own mesh of k-points, that structure's gap is zero in r²SCAN.", "No lower state came from starting with parallel or opposed spins."]}, "run_times": {"relaxation_and_ground_state": ["The learned potential PET-MAD, first guess at the structure, which DFT may not use (4 atoms): 14 s on 4 vCPUs (AMD EPYC).", "r²SCAN single point, 11 runs: from 4 s (4 atoms, 360 k-points, light settings) to 13 s (8 atoms, 192 k-points, spin-polarised, light settings) on 4 vCPUs (AMD EPYC), summing to 96 s.", "r²SCAN relaxation (4 atoms, 432 k-points, 5 steps): 14 s on 4 vCPUs (AMD EPYC).", "r²SCAN relaxation (4 atoms, 2,592 k-points, 5 steps): 13 s on 16 vCPUs (AMD EPYC).", "r²SCAN single point with band energies (4 atoms, 500 k-points, bands at 249 k-points): 13 s on 4 vCPUs (AMD EPYC).", "r²SCAN single point with density of states (4 atoms, 2,000 k-points): 19 s on 4 vCPUs (AMD EPYC).", "r²SCAN+SOC single point with density of states (4 atoms, 2,000 k-points): 20 s on 16 vCPUs (AMD EPYC).", "Together these used 19 vCPU-minutes."]}}